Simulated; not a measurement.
{"formula": "FeRu5Ga4", "space_group": "P4/mmm", "property": "magnetic ground state among collinear orders", "method": {"name": "r²SCAN", "program": "dft", "known_error": "On metals of V to Ni other than oxides and halides in our tests, it told rightly whether a magnet has a net moment or is an antiferromagnet in 82 of 96, made strong magnets' net moments 14% too large on average, and gave moments to 13 of 22 that have no magnetic order. Its competing phases and elements may have used any of our builds. Put on one zero, their energies agreed within 0.13 meV per atom in nine of ten, but about one magnetic run in fifty ended in another state."}, "notes": ["The moments are spins alone, and a site's is that within a sphere whose radius is about 0.4 of its atom's shortest bond.", "A label such as Ru2 counts that element's sites, in the structure's order.", "r²SCAN puts the magnetic metals Cr, Fe and Co too low in energy beside many of their compounds, so one that has been made can seem unstable, most of all where that element is among its competing phases.", "Plain r²SCAN's moments in the antiferromagnetic metals that we tested were about right where the measured ones are large, but 1 to 2 μB too high where those are about 2 μB or less. Plain r²SCAN also gives moments, small or large, to many metals that have no magnetic order."], "caution": "Some of these results are doubtful; see the notes after them.", "structure": {"cell": {"a": 2.99, "c": 14.953}, "sites": [["Fe", "1a", 0, 0, 0], ["Ru", "1d", 0.5, 0.5, 0.5], ["Ru", "2h", 0.5, 0.5, 0.0973], ["Ru", "2h", 0.5, 0.5, 0.2985], ["Ga", "2g", 0, 0, 0.1991], ["Ga", "2g", 0, 0, 0.3995]], "relaxed_in": "r²SCAN", "starting_structure": "a calculated one from the Alexandria database"}, "values": {"magnetic_order": "antiferromagnetic", "kind_of_order_is_decided_in_this_method": true, "net_moment_μB_per_formula_unit": 0.0, "site_moments_μB": {"Fe": [3.1, -3.1], "Ru2": [0.2, -0.2]}, "list_of_orders": [{"order": "the ground state's order (spins opposed in half of the Fe–Fe pairs at 3.00 Å, half at 4.24 Å and none at 14.92 Å)", "energy_meV_per_magnetic_atom": -40}, {"order": "parallel spins", "energy_meV_per_magnetic_atom": 0}, {"order": "spins opposed in none of the Fe–Fe pairs at 3.00 Å, none at 4.24 Å and all at 14.92 Å", "energy_meV_per_magnetic_atom": 6.6}, {"order": "spins opposed in half of the Fe–Fe pairs at 3.00 Å, all at 4.24 Å and none at 14.92 Å", "energy_meV_per_magnetic_atom": 63}, {"order": "spins opposed in all of the Fe–Fe pairs at 3.00 Å, none at 4.24 Å and all at 14.92 Å", "energy_meV_per_magnetic_atom": 66}]}, "ground_state": {"method": "r²SCAN", "program": "dft", "energy_above_hull_meV_per_atom": 24}, "notes_on_the_results": {"notes": ["By their coarse meshes of k-points, the list's energies can be several meV off.", "Spins are opposed in half of the Fe–Fe pairs at 2.99 Å and in half at 4.23 Å. The spins form (110) layers 2.1 Å apart, two up and two down.", "This is the lowest state found from nine collinear starts. The list's distances and energies, per Fe, are from rougher runs with fewer k-points, on the structure relaxed from parallel spins. With the two compared states relaxed and with the full k-points, this state lies 40 meV per Fe below parallel spins. The list leaves out further states, from +67 up."]}}